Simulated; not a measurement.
{"material": "amorphous Al₀.₇P₀.₃O₁.₈ on InAs", "family": "amorphous insulators on silicon, germanium and other cubic channels", "design": {"channel": "InAs", "host": "Al", "guest": "P", "share": 0.3, "nitrogen": 0}, "what": "one periodic stack of amorphous Al₀.₇P₀.₃O₁.₈ and InAs(001), with two interfaces", "formula": "Al45In48As40O127P19", "method": "A stack is periodic, with two abrupt interfaces on InAs(001), and has no native oxide, interlayer, hydrogen or fixed charge. Both of the channel's faces end in In. The insulator has just enough extra anions to take the electrons of the faces' cut bonds. The insulator was melted and quenched between the faces by the learned potential PET-MAD, with every mass set to 25 u, under restraints that keep the channel whole, its back bonds free of anions, the anions apart and the film unpolarised. Then r²SCAN relaxed it for up to about eight steps at one k-point, with the channel's inner planes held, and lined up the two sides by the potentials at their atoms. The insulator's edges are medians over 6 cells of the glass alone, which PET-MAD quenched and r²SCAN relaxed. They are from PBE0 with 1/ε∞ of exact exchange, in one snapshot of PET-MAD's zero-point and 300 K vibrations. The channel's edges are HSE06's at r²SCAN's lattice, with the valence edge raised as spin–orbit coupling raises r²SCAN's. The code is our DFT code, but for the channel's lattice and spin–orbit shift and the glass's ε∞, which are VASP's.", "check_against_measurements": {"summary": "This method failed its check, against internal photoemission from one group on 12 channels and photoemission from seven groups on silicon. Between channels, a change in the insulator's conduction edge over the channel's valence edge was 0.68 eV off (root mean square), where 0.5 was allowed and predicting no change gives 0.70. A change of insulator was 0.69 eV off for electrons, against 0.64, and 0.87 for holes, against 0.92. Without silica, both were about twice as far off as predicting no change. Against internal photoemission, the conduction edges of insulators other than silica lay 0.5 eV too low on silicon, on average, and 0.5 eV too high on germanium. Barriers for holes were 0.7 eV too high on average, and Al₂O₃'s and HfO₂'s on silicon 0.9 to 2.3 eV too high. Nine of the alloy channels weren't compared, SiGe among them. The channel's gap, which the barrier for electrons subtracts, is unchecked, as are the density, the permittivity and the bonds.", "properties": {}}, "caveats": ["The potential feels no long-range field, and it sets where the ions near the interface end up, and so the interface's dipole. Melting eight pairs again in r²SCAN moved their mean barriers by up to 0.7 eV, and the standard errors leave that out.", "A stack has a gap if r²SCAN gives it over 0.3 eV at its one k-point. The others are averaged in, and the mean is unsound if they are the majority.", "By our own rule, a cell is partly crystallised if its cations' strongest Bragg peak is over half a perfect crystal's. Glassy ones have 0.15 to 0.4 of it, and some lie between.", "The hybrid's gaps of these glasses can miss those of real films by about 2 eV either way. Silica's is 9.9 eV against a measured 8.9 (Afanas'ev and Stesmans, 2000)."], "against_photoemission": "This very pair wasn't compared. In the check's Al₂O₃ on InAs, the insulator's conduction edge over the channel's valence edge is 0.26 eV above one group's measured value, and the barrier for holes is 0.80 eV above what follows from that group's gap of the insulator. This design may miss by another amount.", "this_stack": {"electron_barrier_ev": 4.975, "hole_barrier_ev": 3.382, "r2scan_gap_at_one_k_point_ev": 1.145}, "mean_of_all_stacks": {"electron_barrier_ev": 4.582, "hole_barrier_ev": 3.776, "percent_with_a_gap": 80.0}, "partly_crystallised": false, "strongest_bragg_peak_of_the_cations": 0.163, "mean_atom_of_the_channel_faces": {"bonds_to_insulator_anions": 2.375, "bonds_to_insulator_cations": 0.5, "bonds_along_the_face": 0.0, "share_with_under_four_bonds": 0.0}, "largest_force_left_ev_angstrom": 0.043, "quench_ps": 13.8, "structure_from_learned_potential": {"lattice_angstrom": [[12.219, 0.0, 0.0], [0.0, 12.219, 0.0], [0.0, 0.0, 33.747]], "sites_fractional": [["In", 0.0132, 0.0077, 0.4447], ["In", 0.29, 0.2688, 0.4542], ["In", 0.9887, 0.5279, 0.4607], ["In", 0.2364, 0.7277, 0.439], ["In", 0.5344, 0.0505, 0.4503], ["In", 0.7641, 0.2877, 0.4508], ["In", 0.5147, 0.4647, 0.4551], ["In", 0.7859, 0.7939, 0.4528], ["As", 0.1323, 0.3894, 0.4172], ["As", 0.3858, 0.1374, 0.4029], ["As", 0.1396, 0.888, 0.4016], ["As", 0.3899, 0.6131, 0.4068], ["As", 0.6379, 0.3875, 0.3992], ["As", 0.8833, 0.1447, 0.408], ["As", 0.63, 0.889, 0.4119], ["As", 0.879, 0.642, 0.4062], ["In", 0.0153, 0.2643, 0.3643], ["In", 0.2632, 0.014, 0.3589], ["In", 0.0068, 0.757, 0.3608], ["In", 0.2517, 0.5001, 0.363], ["In", 0.5083, 0.259, 0.3589], ["In", 0.7578, 0.0096, 0.363], ["In", 0.5031, 0.7527, 0.3634], ["In", 0.7632, 0.5177, 0.3595], ["As", 0.125, 0.125, 0.3168], ["As", 0.375, 0.375, 0.3168], ["As", 0.125, 0.625, 0.3168], ["As", 0.375, 0.875, 0.3168], ["As", 0.625, 0.125, 0.3168], ["As", 0.875, 0.375, 0.3168], ["As", 0.625, 0.625, 0.3168], ["As", 0.875, 0.875, 0.3168], ["In", 0.0, 0.0, 0.2715], ["In", 0.25, 0.25, 0.2715], ["In", 0.0, 0.5, 0.2715], ["In", 0.25, 0.75, 0.2715], ["In", 0.5, 0.0, 0.2715], ["In", 0.75, 0.25, 0.2715], ["In", 0.5, 0.5, 0.2715], ["In", 0.75, 0.75, 0.2715], ["As", 0.125, 0.375, 0.2263], ["As", 0.375, 0.125, 0.2263], ["As", 0.125, 0.875, 0.2263], ["As", 0.375, 0.625, 0.2263], ["As", 0.625, 0.375, 0.2263], ["As", 0.875, 0.125, 0.2263], ["As", 0.625, 0.875, 0.2263], ["As", 0.875, 0.625, 0.2263], ["In", 0.0, 0.25, 0.181], ["In", 0.25, 0.0, 0.181], ["In", 0.0, 0.75, 0.181], ["In", 0.25, 0.5, 0.181], ["In", 0.5, 0.25, 0.181], ["In", 0.75, 0.0, 0.181], ["In", 0.5, 0.75, 0.181], ["In", 0.75, 0.5, 0.181], ["As", 0.125, 0.125, 0.1358], ["As", 0.375, 0.375, 0.1358], ["As", 0.125, 0.625, 0.1358], ["As", 0.375, 0.875, 0.1358], ["As", 0.625, 0.125, 0.1358], ["As", 0.875, 0.375, 0.1358], ["As", 0.625, 0.625, 0.1358], ["As", 0.875, 0.875, 0.1358], ["In", 0.0059, 0.9989, 0.0913], ["In", 0.2443, 0.2531, 0.0894], ["In", 0.0061, 0.4939, 0.0914], ["In", 0.2514, 0.7503, 0.0915], ["In", 0.4959, 0.0004, 0.0915], ["In", 0.7513, 0.2481, 0.0926], ["In", 0.496, 0.5052, 0.0911], ["In", 0.7522, 0.7449, 0.0946], ["As", 0.1101, 0.3744, 0.0377], ["As", 0.3718, 0.1239, 0.0461], ["As", 0.1291, 0.8743, 0.0457], ["As", 0.3759, 0.635, 0.0451], ["As", 0.626, 0.3755, 0.051], ["As", 0.8891, 0.1412, 0.0475], ["As", 0.6273, 0.8675, 0.0503], ["As", 0.8684, 0.6149, 0.0511], ["In", 0.9362, 0.2966, 0.9905], ["In", 0.2104, 0.0425, 0.0017], ["In", 0.9852, 0.7471, 0.0098], ["In", 0.2732, 0.4794, 0.0031], ["In", 0.4984, 0.2617, 0.004], ["In", 0.7826, 0.9773, 0.0182], ["In", 0.5211, 0.7509, 0.9974], ["In", 0.7333, 0.5127, 0.0021], ["O", 0.0945, 0.8659, 0.9406], ["O", 0.2826, 0.4709, 0.5346], ["O", 0.6697, 0.3938, 0.8895], ["Al", 0.9192, 0.358, 0.6708], ["O", 0.7816, 0.6091, 0.7175], ["O", 0.3393, 0.3217, 0.8958], ["O", 0.4132, 0.9131, 0.7314], ["P", 0.9085, 0.9978, 0.5178], ["O", 0.3697, 0.5251, 0.7025], ["Al", 0.5789, 0.8569, 0.5532], ["O", 0.6925, 0.7652, 0.5516], ["P", 0.2516, 0.4034, 0.8792], ["O", 0.9632, 0.6063, 0.8098], ["O", 0.5746, 0.5623, 0.7605], ["O", 0.1632, 0.5961, 0.5846], ["Al", 0.9769, 0.9538, 0.9522], ["O", 0.4599, 0.0814, 0.6945], ["O", 0.8981, 0.881, 0.9863], ["O", 0.4387, 0.3211, 0.4793], ["O", 0.1021, 0.1894, 0.8354], ["O", 0.203, 0.3747, 0.8393], ["P", 0.3123, 0.0698, 0.5167], ["O", 0.7591, 0.3957, 0.7591], ["O", 0.8202, 0.0212, 0.6719], ["O", 0.0769, 0.753, 0.6197], ["O", 0.2412, 0.9664, 0.5116], ["O", 0.0264, 0.03, 0.5055], ["O", 0.7079, 0.057, 0.9716], ["O", 0.4304, 0.1964, 0.76], ["Al", 0.6515, 0.3398, 0.6759], ["Al", 0.186, 0.9049, 0.5558], ["O", 0.1347, 0.9688, 0.5971], ["Al", 0.1457, 0.491, 0.5507], ["O", 0.3941, 0.9158, 0.8189], ["Al", 0.3843, 0.1334, 0.6048], ["P", 0.9231, 0.5852, 0.9363], ["O", 0.3305, 0.077, 0.5618], ["Al", 0.7641, 0.437, 0.5214], ["O", 0.4705, 0.4517, 0.5632], ["P", 0.8252, 0.9024, 0.6581], ["Al", 0.1016, 0.4163, 0.7257], ["O", 0.2852, 0.9404, 0.9518], ["O", 0.2584, 0.7344, 0.938], ["O", 0.0461, 0.0885, 0.7477], ["Al", 0.8288, 0.1995, 0.5627], ["O", 0.8082, 0.5962, 0.953], ["P", 0.5105, 0.9905, 0.7179], ["O", 0.0718, 0.3726, 0.5602], ["P", 0.534, 0.153, 0.779], ["O", 0.0992, 0.3157, 0.762], ["P", 0.7545, 0.0734, 0.9298], ["O", 0.2926, 0.5217, 0.8797], ["O", 0.2783, 0.701, 0.6339], ["O", 0.9173, 0.8851, 0.6295], ["P", 0.6051, 0.1059, 0.574], ["O", 0.6001, 0.4072, 0.818], ["Al", 0.9735, 0.2135, 0.7474], ["O", 0.1635, 0.3958, 0.9129], ["O", 0.364, 0.5442, 0.9571], ["Al", 0.2387, 0.4987, 0.6754], ["O", 0.46, 0.9885, 0.891], ["O", 0.1833, 0.531, 0.7328], ["P", 0.1589, 0.0886, 0.8505], ["Al", 0.1329, 0.875, 0.7943], ["Al", 0.8476, 0.7261, 0.7276], ["O", 0.3691, 0.272, 0.6045], ["O", 0.0805, 0.807, 0.5437], ["O", 0.5643, 0.3817, 0.7185], ["O", 0.5013, 0.5896, 0.9098], ["O", 0.0744, 0.696, 0.4585], ["O", 0.9339, 0.2297, 0.6937], ["Al", 0.3056, 0.5947, 0.7425], ["O", 0.631, 0.2264, 0.7749], ["O", 0.0059, 0.6587, 0.9576], ["P", 0.7911, 0.6896, 0.544], ["O", 0.8517, 0.4247, 0.4783], ["O", 0.0194, 0.8024, 0.8092], ["Al", 0.447, 0.4097, 0.6891], ["O", 0.5559, 0.2005, 0.5489], ["O", 0.3896, 0.7244, 0.8743], ["O", 0.781, 0.4076, 0.6765], ["O", 0.3114, 0.7383, 0.7323], ["O", 0.1399, 0.2582, 0.6153], ["O", 0.1141, 0.0122, 0.6827], ["Al", 0.0929, 0.1499, 0.9343], ["O", 0.0677, 0.5627, 0.5159], ["O", 0.4345, 0.1442, 0.9523], ["Al", 0.8214, 0.4782, 0.7213], ["O", 0.4635, 0.7719, 0.6638], ["P", 0.2143, 0.8482, 0.9284], ["O", 0.6384, 0.3919, 0.4976], ["O", 0.9927, 0.4047, 0.8562], ["O", 0.7171, 0.8641, 0.6378], ["O", 0.0528, 0.0613, 0.9733], ["O", 0.5663, 0.3725, 0.9559], ["Al", 0.3517, 0.8158, 0.6915], ["P", 0.6994, 0.3928, 0.8453], ["O", 0.4877, 0.8177, 0.5171], ["P", 0.1401, 0.0343, 0.7259], ["O", 0.5108, 0.1201, 0.8218], ["O", 0.9896, 0.7023, 0.744], ["O", 0.5142, 0.8953, 0.9549], ["O", 0.2845, 0.1029, 0.8545], ["O", 0.5493, 0.6147, 0.8299], ["Al", 0.0242, 0.3789, 0.9063], ["Al", 0.6169, 0.4234, 0.7651], ["O", 0.4236, 0.0599, 0.4967], ["O", 0.8671, 0.9371, 0.4783], ["O", 0.1105, 0.069, 0.8925], ["O", 0.791, 0.3282, 0.5509], ["O", 0.8409, 0.1029, 0.523], ["Al", 0.5586, 0.2689, 0.5033], ["O", 0.5926, 0.9268, 0.6947], ["O", 0.3193, 0.4419, 0.6359], ["O", 0.2435, 0.1046, 0.7302], ["P", 0.3951, 0.5277, 0.539], ["O", 0.4925, 0.7481, 0.7792], ["O", 0.304, 0.9023, 0.6531], ["O", 0.6315, 0.1801, 0.471], ["O", 0.7845, 0.3613, 0.9735], ["Al", 0.435, 0.3953, 0.6086], ["O", 0.9737, 0.3781, 0.6245], ["O", 0.3555, 0.3368, 0.9841], ["O", 0.2481, 0.7897, 0.8041], ["O", 0.3071, 0.8343, 0.5706], ["Al", 0.3348, 0.2512, 0.9422], ["O", 0.3832, 0.5788, 0.7862], ["O", 0.8381, 0.8341, 0.696], ["O", 0.6869, 0.0053, 0.901], ["O", 0.5631, 0.0364, 0.7572], ["Al", 0.5815, 0.9095, 0.9058], ["O", 0.8754, 0.0345, 0.9272], ["O", 0.2861, 0.1221, 0.6442], ["O", 0.7565, 0.5676, 0.5447], ["O", 0.523, 0.09, 0.6085], ["Al", 0.3598, 0.171, 0.7137], ["Al", 0.9126, 0.5262, 0.8478], ["O", 0.3875, 0.6373, 0.5609], ["O", 0.4446, 0.5567, 0.4989], ["O", 0.229, 0.8745, 0.8847], ["Al", 0.3701, 0.8241, 0.7732], ["O", 0.2182, 0.1776, 0.9554], ["Al", 0.5079, 0.508, 0.9518], ["O", 0.5374, 0.3935, 0.6462], ["O", 0.1359, 0.9902, 0.8247], ["O", 0.5849, 0.5918, 0.9854], ["Al", 0.5787, 0.8495, 0.6483], ["Al", 0.1997, 0.0033, 0.6405], ["O", 0.754, 0.2842, 0.8353], ["Al", 0.8068, 0.1462, 0.6967], ["Al", 0.788, 0.2611, 0.7838], ["Al", 0.42, 0.0034, 0.9413], ["O", 0.8269, 0.1578, 0.749], ["O", 0.9629, 0.464, 0.9419], ["O", 0.9273, 0.6051, 0.8915], ["P", 0.0371, 0.3021, 0.596], ["O", 0.7173, 0.1394, 0.5896], ["O", 0.1341, 0.5853, 0.6576], ["O", 0.9983, 0.2564, 0.9328], ["O", 0.8326, 0.7526, 0.7814], ["O", 0.6897, 0.207, 0.6797], ["O", 0.9619, 0.4417, 0.7123], ["Al", 0.3167, 0.8209, 0.8485], ["O", 0.6149, 0.9986, 0.5503], ["O", 0.7425, 0.1955, 0.9207], ["Al", 0.5327, 0.6844, 0.8733], ["O", 0.3626, 0.2909, 0.6879], ["O", 0.7778, 0.4905, 0.8397], ["O", 0.8357, 0.7093, 0.5016], ["O", 0.9609, 0.2079, 0.5844], ["Al", 0.3492, 0.6219, 0.9116], ["O", 0.9034, 0.9271, 0.5541], ["O", 0.8825, 0.7112, 0.5737], ["Al", 0.1092, 0.7023, 0.5096], ["Al", 0.4115, 0.0391, 0.8448], ["Al", 0.259, 0.2906, 0.6447], ["P", 0.1599, 0.6624, 0.6231], ["P", 0.9518, 0.7155, 0.7873], ["Al", 0.9776, 0.8236, 0.5859], ["Al", 0.3726, 0.8068, 0.6165], ["O", 0.6145, 0.7901, 0.8852], ["Al", 0.6926, 0.3263, 0.9342], ["O", 0.254, 0.7258, 0.5011], ["P", 0.5015, 0.6253, 0.7887], ["O", 0.2484, 0.1698, 0.5016], ["O", 0.1689, 0.3699, 0.6822], ["O", 0.932, 0.2762, 0.7935], ["O", 0.1632, 0.9233, 0.7468], ["Al", 0.3673, 0.7581, 0.5311], ["O", 0.5138, 0.848, 0.6008], ["Al", 0.0646, 0.318, 0.8149]]}, "structure_after_r2scan": {"lattice_angstrom": [[12.219, 0.0, 0.0], [0.0, 12.219, 0.0], [0.0, 0.0, 33.747]], "sites_fractional": [["In", 0.015, 0.0008, 0.4445], ["In", 0.291, 0.2574, 0.4559], ["In", 0.9909, 0.52, 0.4618], ["In", 0.2368, 0.7208, 0.4395], ["In", 0.5359, 0.0377, 0.4501], ["In", 0.7651, 0.2782, 0.4518], ["In", 0.5165, 0.4541, 0.4561], ["In", 0.7904, 0.778, 0.453], ["As", 0.1345, 0.3819, 0.4182], ["As", 0.3873, 0.1301, 0.4032], ["As", 0.1416, 0.8821, 0.402], ["As", 0.3915, 0.6071, 0.4079], ["As", 0.6395, 0.3803, 0.3997], ["As", 0.8846, 0.1384, 0.4086], ["As", 0.6332, 0.8777, 0.4124], ["As", 0.8827, 0.6323, 0.4056], ["In", 0.0142, 0.2622, 0.3649], ["In", 0.2614, 0.0117, 0.3591], ["In", 0.0053, 0.7552, 0.3611], ["In", 0.2504, 0.4978, 0.3639], ["In", 0.5059, 0.2565, 0.3596], ["In", 0.7553, 0.0054, 0.364], ["In", 0.5011, 0.7498, 0.3642], ["In", 0.76, 0.5142, 0.3599], ["As", 0.125, 0.125, 0.3168], ["As", 0.375, 0.375, 0.3168], ["As", 0.125, 0.625, 0.3168], ["As", 0.375, 0.875, 0.3168], ["As", 0.625, 0.125, 0.3168], ["As", 0.875, 0.375, 0.3168], ["As", 0.625, 0.625, 0.3168], ["As", 0.875, 0.875, 0.3168], ["In", 0.0, 0.0, 0.2715], ["In", 0.25, 0.25, 0.2715], ["In", 0.0, 0.5, 0.2715], ["In", 0.25, 0.75, 0.2715], ["In", 0.5, 0.0, 0.2715], ["In", 0.75, 0.25, 0.2715], ["In", 0.5, 0.5, 0.2715], ["In", 0.75, 0.75, 0.2715], ["As", 0.125, 0.375, 0.2263], ["As", 0.375, 0.125, 0.2263], ["As", 0.125, 0.875, 0.2263], ["As", 0.375, 0.625, 0.2263], ["As", 0.625, 0.375, 0.2263], ["As", 0.875, 0.125, 0.2263], ["As", 0.625, 0.875, 0.2263], ["As", 0.875, 0.625, 0.2263], ["In", 0.0, 0.25, 0.181], ["In", 0.25, 0.0, 0.181], ["In", 0.0, 0.75, 0.181], ["In", 0.25, 0.5, 0.181], ["In", 0.5, 0.25, 0.181], ["In", 0.75, 0.0, 0.181], ["In", 0.5, 0.75, 0.181], ["In", 0.75, 0.5, 0.181], ["As", 0.125, 0.125, 0.1358], ["As", 0.375, 0.375, 0.1358], ["As", 0.125, 0.625, 0.1358], ["As", 0.375, 0.875, 0.1358], ["As", 0.625, 0.125, 0.1358], ["As", 0.875, 0.375, 0.1358], ["As", 0.625, 0.625, 0.1358], ["As", 0.875, 0.875, 0.1358], ["In", 0.0071, 0.9963, 0.0905], ["In", 0.245, 0.2505, 0.0883], ["In", 0.0049, 0.4941, 0.0902], ["In", 0.2525, 0.7485, 0.0906], ["In", 0.4986, 0.9972, 0.0908], ["In", 0.751, 0.2479, 0.0917], ["In", 0.497, 0.5035, 0.0905], ["In", 0.753, 0.7434, 0.0934], ["As", 0.1041, 0.3654, 0.0369], ["As", 0.367, 0.1137, 0.0446], ["As", 0.1248, 0.8665, 0.0437], ["As", 0.3714, 0.6258, 0.0433], ["As", 0.6201, 0.3687, 0.0488], ["As", 0.8845, 0.1336, 0.0461], ["As", 0.6225, 0.8587, 0.048], ["As", 0.8609, 0.6065, 0.0489], ["In", 0.9274, 0.2835, 0.9886], ["In", 0.2047, 0.031, 0.9987], ["In", 0.9801, 0.7373, 0.0072], ["In", 0.2671, 0.4658, 0.001], ["In", 0.4928, 0.2485, 0.0018], ["In", 0.7787, 0.9682, 0.016], ["In", 0.5149, 0.7362, 0.9956], ["In", 0.7268, 0.4997, 0.9982], ["O", 0.0862, 0.8497, 0.9378], ["O", 0.2886, 0.4601, 0.5351], ["O", 0.667, 0.3822, 0.8871], ["Al", 0.9201, 0.3289, 0.6696], ["O", 0.7864, 0.583, 0.715], ["O", 0.3308, 0.3074, 0.8931], ["O", 0.4044, 0.89, 0.7281], ["P", 0.9108, 0.978, 0.517], ["O", 0.3697, 0.5033, 0.7016], ["Al", 0.5834, 0.8408, 0.5525], ["O", 0.6968, 0.7493, 0.5492], ["P", 0.2408, 0.3868, 0.8771], ["O", 0.9683, 0.5847, 0.8088], ["O", 0.5779, 0.5538, 0.7576], ["O", 0.1726, 0.5835, 0.5859], ["Al", 0.9698, 0.9398, 0.9491], ["O", 0.4571, 0.0616, 0.6938], ["O", 0.8899, 0.8683, 0.9833], ["O", 0.4406, 0.3098, 0.4796], ["O", 0.0991, 0.1698, 0.835], ["O", 0.1935, 0.3581, 0.8369], ["P", 0.3128, 0.0544, 0.5168], ["O", 0.7602, 0.3739, 0.7574], ["O", 0.8134, 0.9959, 0.672], ["O", 0.0746, 0.7329, 0.621], ["O", 0.2416, 0.9511, 0.5118], ["O", 0.0286, 0.0118, 0.5055], ["O", 0.7043, 0.051, 0.9701], ["O", 0.4342, 0.178, 0.7596], ["Al", 0.6521, 0.3174, 0.6765], ["Al", 0.1882, 0.8898, 0.5565], ["O", 0.1377, 0.9535, 0.5975], ["Al", 0.152, 0.4781, 0.5521], ["O", 0.3828, 0.8967, 0.8161], ["Al", 0.3898, 0.1148, 0.6049], ["P", 0.9194, 0.5708, 0.9347], ["O", 0.3358, 0.0608, 0.5613], ["Al", 0.7665, 0.4232, 0.5208], ["O", 0.4748, 0.4394, 0.5651], ["P", 0.8247, 0.8779, 0.6581], ["Al", 0.1023, 0.3872, 0.7249], ["O", 0.2764, 0.9241, 0.9489], ["O", 0.2505, 0.7175, 0.9358], ["O", 0.0457, 0.063, 0.7469], ["Al", 0.8339, 0.1797, 0.5601], ["O", 0.8039, 0.584, 0.9506], ["P", 0.5022, 0.9663, 0.7167], ["O", 0.0778, 0.3592, 0.5603], ["P", 0.5339, 0.1267, 0.779], ["O", 0.0954, 0.2881, 0.761], ["P", 0.7471, 0.0589, 0.9274], ["O", 0.2768, 0.5068, 0.8776], ["O", 0.2761, 0.6913, 0.6378], ["O", 0.9154, 0.8678, 0.6283], ["P", 0.6105, 0.0887, 0.5729], ["O", 0.5991, 0.3927, 0.8151], ["Al", 0.9706, 0.1866, 0.7472], ["O", 0.1536, 0.3754, 0.9108], ["O", 0.3573, 0.5313, 0.9554], ["Al", 0.2383, 0.4728, 0.6754], ["O", 0.4536, 0.9631, 0.8891], ["O", 0.1847, 0.5013, 0.7321], ["P", 0.1532, 0.068, 0.8502], ["Al", 0.1295, 0.8549, 0.7943], ["Al", 0.8506, 0.7, 0.7264], ["O", 0.3756, 0.2531, 0.6036], ["O", 0.0839, 0.7908, 0.5449], ["O", 0.5677, 0.3631, 0.7194], ["O", 0.4908, 0.5592, 0.9047], ["O", 0.0771, 0.6842, 0.4596], ["O", 0.9324, 0.2015, 0.6926], ["Al", 0.3042, 0.5706, 0.742], ["O", 0.6354, 0.1928, 0.7758], ["O", 0.0018, 0.6448, 0.9557], ["P", 0.794, 0.6712, 0.5435], ["O", 0.8517, 0.4198, 0.4769], ["O", 0.014, 0.7839, 0.808], ["Al", 0.4503, 0.3893, 0.6904], ["O", 0.5619, 0.1829, 0.5475], ["O", 0.386, 0.7052, 0.8725], ["O", 0.7831, 0.3816, 0.6748], ["O", 0.3041, 0.7129, 0.7297], ["O", 0.1446, 0.2358, 0.6128], ["O", 0.1216, 0.989, 0.6831], ["Al", 0.0838, 0.1353, 0.9328], ["O", 0.0743, 0.5486, 0.5169], ["O", 0.4235, 0.1266, 0.9487], ["Al", 0.8255, 0.4525, 0.7193], ["O", 0.4628, 0.7463, 0.6612], ["P", 0.2063, 0.8309, 0.926], ["O", 0.6404, 0.3792, 0.4972], ["O", 0.9842, 0.385, 0.8549], ["O", 0.7179, 0.8335, 0.6388], ["O", 0.0448, 0.0457, 0.9713], ["O", 0.5591, 0.3543, 0.9531], ["Al", 0.3418, 0.7808, 0.6863], ["P", 0.6979, 0.3788, 0.8431], ["O", 0.4914, 0.8035, 0.5162], ["P", 0.1443, 0.0141, 0.7263], ["O", 0.5065, 0.0952, 0.8215], ["O", 0.9926, 0.6802, 0.7432], ["O", 0.5057, 0.8797, 0.9546], ["O", 0.2789, 0.0806, 0.8541], ["O", 0.5537, 0.6072, 0.8268], ["Al", 0.0141, 0.3617, 0.905], ["Al", 0.6221, 0.4169, 0.7637], ["O", 0.4213, 0.0446, 0.4948], ["O", 0.8718, 0.9193, 0.4768], ["O", 0.1038, 0.0499, 0.892], ["O", 0.7963, 0.3058, 0.5451], ["O", 0.8413, 0.0819, 0.521], ["Al", 0.5609, 0.2559, 0.5031], ["O", 0.5864, 0.905, 0.6934], ["O", 0.3155, 0.4211, 0.6343], ["O", 0.2436, 0.0898, 0.7306], ["P", 0.401, 0.516, 0.5409], ["O", 0.4845, 0.7339, 0.7756], ["O", 0.3118, 0.8866, 0.651], ["O", 0.6304, 0.17, 0.4688], ["O", 0.7769, 0.3462, 0.9698], ["Al", 0.4365, 0.3777, 0.6096], ["O", 0.9737, 0.3501, 0.6232], ["O", 0.3505, 0.324, 0.9809], ["O", 0.2415, 0.7645, 0.8026], ["O", 0.3095, 0.8179, 0.5701], ["Al", 0.3274, 0.2361, 0.9397], ["O", 0.3871, 0.5583, 0.7845], ["O", 0.8458, 0.8094, 0.6953], ["O", 0.6786, 0.9845, 0.901], ["O", 0.5543, 0.0091, 0.7567], ["Al", 0.5747, 0.8874, 0.9061], ["O", 0.8682, 0.021, 0.9242], ["O", 0.2887, 0.106, 0.6434], ["O", 0.7569, 0.5503, 0.5456], ["O", 0.5288, 0.0724, 0.6073], ["Al", 0.3619, 0.1534, 0.7143], ["Al", 0.9101, 0.5088, 0.8464], ["O", 0.393, 0.6262, 0.5624], ["O", 0.4516, 0.5456, 0.5009], ["O", 0.2219, 0.8537, 0.8819], ["Al", 0.3584, 0.8057, 0.7698], ["O", 0.2091, 0.1653, 0.9535], ["Al", 0.4996, 0.4896, 0.9491], ["O", 0.5384, 0.3744, 0.6471], ["O", 0.1279, 0.9706, 0.8241], ["O", 0.5775, 0.5777, 0.981], ["Al", 0.5789, 0.8253, 0.6483], ["Al", 0.2056, 0.9854, 0.6406], ["O", 0.7521, 0.2701, 0.8341], ["Al", 0.8031, 0.1209, 0.6968], ["Al", 0.7841, 0.2368, 0.7831], ["Al", 0.4115, 0.9857, 0.939], ["O", 0.8259, 0.1326, 0.7486], ["O", 0.9582, 0.4495, 0.9411], ["O", 0.9238, 0.5884, 0.8898], ["P", 0.0423, 0.2813, 0.5939], ["O", 0.7234, 0.1226, 0.5881], ["O", 0.1358, 0.5638, 0.6581], ["O", 0.9873, 0.2399, 0.9311], ["O", 0.832, 0.7237, 0.7798], ["O", 0.6871, 0.184, 0.68], ["O", 0.9642, 0.4142, 0.7102], ["Al", 0.3113, 0.7994, 0.8464], ["O", 0.6202, 0.982, 0.5488], ["O", 0.7318, 0.1788, 0.9155], ["Al", 0.5286, 0.6621, 0.8725], ["O", 0.365, 0.2724, 0.6877], ["O", 0.7751, 0.4771, 0.8364], ["O", 0.8391, 0.6856, 0.5006], ["O", 0.9687, 0.1886, 0.579], ["Al", 0.3409, 0.6031, 0.909], ["O", 0.9042, 0.9061, 0.5528], ["O", 0.8855, 0.6922, 0.5731], ["Al", 0.1145, 0.6878, 0.5107], ["Al", 0.4051, 0.0161, 0.8436], ["Al", 0.2618, 0.268, 0.6435], ["P", 0.1603, 0.6455, 0.6251], ["P", 0.9526, 0.6929, 0.7862], ["Al", 0.9782, 0.8047, 0.5861], ["Al", 0.3782, 0.7904, 0.6149], ["O", 0.6092, 0.7641, 0.889], ["Al", 0.6853, 0.3093, 0.931], ["O", 0.2583, 0.7117, 0.5011], ["P", 0.502, 0.6134, 0.7862], ["O", 0.2478, 0.1544, 0.5019], ["O", 0.1685, 0.3434, 0.6807], ["O", 0.9282, 0.2512, 0.793], ["O", 0.1713, 0.9046, 0.7479], ["Al", 0.3718, 0.7441, 0.5308], ["O", 0.5184, 0.8311, 0.5998], ["Al", 0.0588, 0.2961, 0.8139]]}, "definitions": "The barrier for holes is the channel's valence edge less the insulator's, and that for electrons is the insulator's conduction edge less the channel's. By our own rule, the glass's valence edge passes over one filled level for every 20 anions, which in oxides usually puts it 0.2 to 0.7 eV under the highest, and with nitrogen can put it further. Its conduction edge passes over up to as many empty levels that are spread over fewer than ten atoms.", "run_times": ["r²SCAN and HSE06 on the channel's crystal in our DFT code (8 atoms): 52 s on 16 vCPUs (AMD EPYC).", "melt, quench and vibrations of the glass with PET-MAD, 6 runs (112 atoms): 2,508 to 2,716 s each on 4 vCPUs (AMD EPYC).", "r²SCAN relaxation of the glass in our DFT code, 6 runs (112 atoms): 93 to 296 s each on 16 vCPUs (AMD EPYC, Intel Xeon).", "levels of the glass in our DFT code, once with HSE06 and twice with dielectric-dependent PBE0, 6 runs (112 atoms): 156 to 320 s each on 16 vCPUs (AMD EPYC).", "melt and quench of the insulator on the channel with PET-MAD, 10 runs (279 atoms): 1,210 to 2,333 s each on 16 vCPUs (AMD EPYC).", "r²SCAN relaxation of the stack in our DFT code, 10 runs (279 atoms): 258 to 650 s each on 16 vCPUs (AMD EPYC, Intel Xeon)."]}